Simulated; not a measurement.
{"formula": "LaY(AsO4)2", "space_group": "I-4", "property": "elastic stiffness", "method": {"name": "r²SCAN, from the stresses under strains of about 1% with the atoms relaxed, at 0 K", "program": "dft", "known_error": "In our tests of r²SCAN on semiconductors and insulators without moments, the bulk modulus was typically 6% from the measured one (167 crystals), and the shear modulus 4%, mostly too high (57)."}, "notes": ["The constants are the independent ones, in Voigt's notation, with x along a and y in the plane of a and b.", "The first three moduli are a polycrystal's, as Hill's means of Reuss's and Voigt's bounds, and they give the sound speeds and the Debye temperature. The hydrostatic bulk modulus is a single crystal's, in the limit of zero pressure. The minimum conductivity is Cahill's estimate of what vibrations alone would carry in the same solid fully disordered, at high temperature, and isn't the crystal's.", "An elastically stable crystal can still have unstable vibrations.", "The remaining notes are on the crystal's structure and ground state.", "The gap in r²SCAN is typically 20 to 30% too narrow, by our tests."], "structure": {"cell": {"a": 5.094, "c": 11.561}, "sites": [["La", "2a", 0, 0, 0], ["Y", "2c", 0, 0.5, 0.25], ["As", "2b", 0, 0, 0.5], ["As", "2d", 0, 0.5, 0.75], ["O", "8g", 0.129, 0.2477, 0.4199], ["O", "8g", 0.147, 0.7465, 0.8245]], "relaxed_in": "r²SCAN", "starting_structure": "a calculated one from the Alexandria database"}, "values": {"bulk_modulus_GPa": 147, "shear_modulus_GPa": 60.6, "young_modulus_GPa": 160, "poisson_ratio": 0.32, "elastically_stable": true, "elastic_constants_GPa": {"C11": 240, "C12": 125, "C13": 99.7, "C33": 202, "C44": 58.2, "C66": 79.6, "C16": 26.7}, "density_g_per_cm3": 5.6, "hydrostatic_bulk_modulus_GPa": 146, "bulk_modulus_bounds_GPa": [146, 148], "shear_modulus_bounds_GPa": [58.1, 63.1], "universal_anisotropy_index": 0.45, "bulk_over_shear_modulus": 2.42, "young_moduli_along_x_y_z_GPa": [143, 143, 148], "linear_compressibilities_along_x_y_z_per_TPa": [1.9, 1.9, 3.07], "longitudinal_sound_speed_km_per_s": 6.37, "transverse_sound_speed_km_per_s": 3.29, "mean_sound_speed_km_per_s": 3.68, "debye_temperature_K": 473, "minimum_lattice_thermal_conductivity_W_per_m_K": 1.3}, "ground_state": {"method": "r²SCAN", "program": "dft", "energy_above_hull_meV_per_atom": 24, "magnetic_order": "none"}, "run_times": {"this_property": ["r²SCAN relaxation in a fixed cell for the elastic constants, 4 runs (12 atoms, 128 k-points, 5 steps): 17 to 25 s each on 16 vCPUs (AMD EPYC), summing to 85 s.", "r²SCAN relaxation in a fixed cell for the elastic constants (12 atoms, 128 k-points, 1 step): 13 s on 4 vCPUs (AMD EPYC).", "Together these used 24 vCPU-minutes."]}}